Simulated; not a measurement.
{"formula": "Y2Se3", "space_group": "C2/c", "property": "band gap under pressure", "method": {"name": "r²SCAN+rVV10, from cells of slightly less and more volume with the shape and atoms relaxed, at 0 K", "program": "dft", "known_error": "In our tests of r²SCAN on nine mostly stiff crystals without moments, the gap's dE/d ln V was on average 1.0 eV from the measured one and its dE/dP 7 meV per GPa, though a soft crystal's error per GPa can be many times that."}, "notes": ["The remaining notes are on the crystal's structure and ground state.", "The gap in r²SCAN+rVV10 is typically 20 to 30% too narrow, by our tests."], "caution": "The crystal's structure or ground state is in some doubt; see the notes after the results.", "structure": {"cell": {"a": 7.128, "b": 12.077, "c": 7.018, "beta": 109.61}, "sites": [["Y", "4e", 0, 0.2429, 0.25], ["Y", "4e", 0, 0.5864, 0.25], ["Se", "4c", 0.25, 0.25, 0], ["Se", "8f", 0.2352, 0.4133, 0.4979]], "relaxed_in": "r²SCAN+rVV10", "starting_structure": "a calculated one from the Alexandria database"}, "values": {"gap_slope_with_pressure_meV_per_GPa": -67.3, "gap_slope_with_log_volume_eV": 3.26, "least_direct_gap_slope_with_log_volume_eV": 3.1, "hydrostatic_bulk_modulus_GPa": 48.5}, "ground_state": {"method": "r²SCAN+rVV10", "program": "dft", "energy_above_hull_meV_per_atom": 24, "band_gap_eV": 1.64, "magnetic_order": "none"}, "notes_on_the_results": {"notes": ["With 2% less and more volume (steps of 0.02 in ln V), and the shape and atoms relaxed, the pressure changes by +1.01 and −0.93 GPa, which is a bulk modulus of 48.5 GPa. Each 1% of volume changes a by 0.50%, b by 0.26% and c by 0.27%, and the angles too.", "The r²SCAN+rVV10 gap changes by −68 meV when squeezed and by +63 meV when stretched, so dE/d ln V is 3.26 eV and dE/dP is −67.3 meV per GPa.", "The least direct gap changes by −62 meV when squeezed and by +62 meV when stretched, so its dE/d ln V is 3.10 eV and its dE/dP is −64.0 meV per GPa.", "The remaining notes are on the crystal's structure and ground state.", "The crystal lies 24 meV per atom above another structure of this formula, one from the Materials Project in space group Fddd."]}, "run_times": {"this_property": ["r²SCAN+rVV10 relaxation in a fixed cell, 7 runs (10 atoms, 135 k-points): from 5 s (1 step) to 28 s (4 steps) on 16 vCPUs, summing to 2.2 min.", "r²SCAN+rVV10 single point with band energies (10 atoms, 32 k-points, bands at 57 k-points): 10 s on 16 vCPUs (Intel Xeon).", "r²SCAN+rVV10 single point with band energies, 2 runs (10 atoms, bands at 25 k-points): 13 s (32 k-points) and 14 s (36 k-points) on 4 vCPUs (Intel Xeon).", "Together these used 40 vCPU-minutes."]}}